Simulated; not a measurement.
{"formula": "AlRhO3", "space_group": "P6_3/mmc", "property": "elastic stiffness", "method": {"name": "r²SCAN, from the stresses under strains of about 1% with the atoms relaxed, at 0 K", "program": "dft", "known_error": "In our tests of r²SCAN on semiconductors and insulators without moments, the bulk modulus was typically 6% from the measured one (167 crystals), and the shear modulus 4%, mostly too high (57)."}, "notes": ["The constants are the independent ones, in Voigt's notation, with x along a and y in the plane of a and b.", "The first three moduli are a polycrystal's, as Hill's means of Reuss's and Voigt's bounds, and they give the sound speeds and the Debye temperature. The hydrostatic bulk modulus is a single crystal's, in the limit of zero pressure. The minimum conductivity is Cahill's estimate of what vibrations alone would carry in the same solid fully disordered, at high temperature, and isn't the crystal's.", "An elastically stable crystal can still have unstable vibrations.", "The remaining notes are on the crystal's structure and ground state.", "In our tests on compounds of Rh, Ir, Pd, Pt or Au with oxygen or a halogen, the gap in r²SCAN was typically 30 to 50% narrower than HSE06's, which may itself be too wide."], "values": {"bulk_modulus_GPa": 242, "shear_modulus_GPa": 116, "young_modulus_GPa": 301, "poisson_ratio": 0.29, "elastically_stable": true, "elastic_constants_GPa": {"C11": 402, "C12": 219, "C13": 135, "C33": 407, "C44": 131}, "density_g_per_cm3": 5.98, "hydrostatic_bulk_modulus_GPa": 242, "bulk_modulus_bounds_GPa": [242, 243], "shear_modulus_bounds_GPa": [114, 119], "universal_anisotropy_index": 0.22, "bulk_over_shear_modulus": 2.08, "young_moduli_along_x_y_z_GPa": [272, 272, 348], "linear_compressibilities_along_x_y_z_per_TPa": [1.26, 1.26, 1.62], "longitudinal_sound_speed_km_per_s": 8.16, "transverse_sound_speed_km_per_s": 4.41, "mean_sound_speed_km_per_s": 4.92, "debye_temperature_K": 683, "minimum_lattice_thermal_conductivity_W_per_m_K": 2.1}, "structure": {"cell": {"a": 3.116, "c": 11.757}, "sites": [["Al", "2c", "1/3", "2/3", 0.25], ["Rh", "2a", 0, 0, 0], ["O", "2b", 0, 0, 0.25], ["O", "4f", "1/3", "2/3", 0.0861]], "relaxed_in": "r²SCAN", "starting_structure": "a calculated one from the Materials Project"}, "ground_state": {"method": "r²SCAN", "program": "dft", "energy_above_hull_meV_per_atom": 39, "magnetic_order": "none"}, "notes_on_the_results": {"notes": ["The remaining notes are on the crystal's structure and ground state.", "The crystal lies 39 meV per atom above another structure of this formula, one from our own calculations in space group P6_3/mmc too but with its atoms arranged differently."]}, "run_times": {"this_property": ["r²SCAN relaxation in a fixed cell for the elastic constants, 5 runs (10 atoms, 243 k-points): from 5 s (1 step) to 50 s (4 steps) on 4 vCPUs, summing to 80 s."]}}